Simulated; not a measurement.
{"formula": "Zn2CrTa2O8", "space_group": "C2/c", "property": "relaxed structure and formation energy", "method": {"name": "r²SCAN+U (U = 1 eV on Cr)", "program": "dft", "known_error": "On oxides and halides with a U in our tests, it missed measured formation enthalpies by 0.03 eV per atom and volumes by 1% on average. Its competing phases and elements may have used any of our builds. Put on one zero, their energies agreed within 0.13 meV per atom in nine of ten, but about one magnetic run in fifty ended in another state."}, "notes": ["A learned potential took the relaxation's first steps, and DFT finished it. No distortion of lower symmetry was looked for, except any that an order of spins or orbitals brings, so the crystal may be unstable against one.", "The values with spin–orbit coupling rest on a further run, with no atom moved and the spins started along c. All the others leave it out.", "The hull is built from a list of measured and predicted phases of these elements, in the same method. Most of those were relaxed by a learned potential and then loosely by DFT, which in a few left the potential's cell as it was.", "The energies of the metals with a U, and of O₂, F₂ and Cl₂, each have a shift that is fitted to measured formation enthalpies.", "A label such as O1 counts that element's sites, in the structure's order.", "The formation energy is relative to hcp Zn, Cr's fitted energy, bcc Ta and O₂'s fitted energy.", "In our tests on oxides, the gap in r²SCAN with a U missed measured ones by 0.5 eV on average, and was about as often too wide as too narrow.", "r²SCAN+U can choose the wrong magnetic order, or give one to a crystal that really has none."], "caution": "Some of these results are doubtful; see the notes after them.", "values": {"formation_energy_eV_per_atom": -2.535, "energy_above_hull_meV_per_atom": 76, "band_gap_eV": 1.0, "gap_is_direct": false, "least_direct_gap_eV": 1.03, "density_g_per_cm3": 7.53, "volume_Å3_per_atom": 11.41, "magnetic_order": "antiferromagnetic", "kind_of_order_is_decided_in_this_method": true, "net_moment_μB_per_formula_unit": 0.0, "formation_energy_with_spin_orbit_eV_per_atom": -2.533, "band_gap_with_spin_orbit_eV": 0.99, "dimensions_of_bonding": 3, "is_polar": false, "nearest_neighbours_Å": {"Ta–O": 1.85, "Zn–O": 1.95, "Cr–O": 2.02}, "neighbours": {"Zn": "6 O (4 at 1.95 to 2.13 and 2 at 2.53 to 2.60 Å) [ZnO₆ octahedron, uneven bonds, angles 68 to 116°]", "Cr": "6 O (2 at 2.02, 2 at 2.21 and 2 at 2.23 Å) [CrO₆ octahedron, uneven bonds, angles 83 to 100°]", "Ta": "6 O at 1.85 to 2.23 Å [TaO₆ octahedron, uneven bonds, angles 75 to 102°]", "O1": "1 Ta at 1.85 Å and 2 Cr at 2.02 and 2.21 Å", "O2": "2 Ta at 1.96 and 2.01 Å (107° apart) and 1 Cr at 2.23 Å", "O3": "3 Zn (1 at 1.95, 1 at 2.53 and 1 at 2.60 Å) and 2 Ta at 2.03 and 2.23 Å", "O4": "3 Zn (1 at 1.96, 1 at 2.00 and 1 at 2.13 Å) and 1 Ta at 1.99 Å"}, "shortest_distances_of_other_pairs_Å": {"Zn–Zn": 2.97, "Cr–Cr": 3.12, "Zn–Ta": 3.13, "Ta–Ta": 3.2, "Cr–Ta": 3.53}, "lowest_mixture_of_other_formulas": [{"formula": "ZnTa2O6", "space_group": "Pbcn", "share_of_atoms": 0.692, "formation_energy_eV_per_atom": -2.892, "structure_is_from": "the Materials Project"}, {"formula": "ZnCr2O4", "space_group": "Fd-3m", "share_of_atoms": 0.269, "formation_energy_eV_per_atom": -2.261, "structure_is_from": "the Materials Project"}, {"formula": "Zn", "share_of_atoms": 0.038}], "energy_above_that_mixture_meV_per_atom": 76}, "structure": {"cell": {"a": 19.23, "b": 5.931, "c": 5.204, "beta": 91.33}, "sites": [["Zn", "8f", 0.2205, 0.1525, 0.237], ["Cr", "4e", 0, 0.1457, 0.25], ["Ta", "8f", 0.1167, 0.3427, 0.7328], ["O", "8f", 0.0588, 0.1334, 0.5761], ["O", "8f", 0.072, 0.3864, 0.0639], ["O", "8f", 0.1812, 0.3977, 0.4358], ["O", "8f", 0.1932, 0.1452, 0.8647]], "relaxed_in": "r²SCAN+U (U = 1 eV on Cr)", "before_relaxation": {"source": "a calculated one from the Materials Project", "space_group": "C2/c", "cell": {"a": 19.612, "b": 5.999, "c": 5.298, "beta": 91.55}, "sites": [["Zn", "8f", 0.2185, 0.1528, 0.2306], ["Cr", "4e", 0, 0.1491, 0.25], ["Ta", "8f", 0.1171, 0.3452, 0.7315], ["O", "8f", 0.0586, 0.1362, 0.5813], ["O", "8f", 0.0728, 0.3839, 0.0619], ["O", "8f", 0.1792, 0.3969, 0.4329], ["O", "8f", 0.194, 0.1463, 0.8603]]}}, "notes_on_the_results": {"notes": ["Through its 6 O, Zn shares a face with 1 Ta, edges with 6 Zn, and corners with 6 Ta. Through its 6 O, Cr shares edges with 2 Cr, and corners with 8 Ta. Through its 6 O, Ta shares a face with 1 Zn, edges with 2 Ta, and corners with 6 Zn and 4 Cr.", "No other structure of this formula was found to lie lower.", "Occupations of the d shells' natural orbitals, out of 1 for each spin, with U = 1 eV on Cr: Cr, majority 0.98 × 3, 0.92, 0.21 and minority 0.15, 0.10, 0.05 × 2, 0.03.", "The electrons with a U may settle in several states, and this is the lowest that a search found in this cell.", "The band gap is indirect, from the zone-boundary point k = (1, 0, 0) to Γ. The least direct gap lies at the zone-boundary point k = (1, 0, 0). Here k is in the reciprocal axes of the conventional cell."]}, "run_times": {"relaxation_and_ground_state": ["The learned potential PET-OMat, first guess at the structure, which DFT may not use (26 atoms): 9 s on 4 vCPUs (AMD EPYC).", "r²SCAN+U single point, 17 runs (spin-polarised): from 6 s (26 atoms, 48 k-points, light settings) to 23 s (26 atoms, 128 k-points) on 16 vCPUs, summing to 4.1 min.", "r²SCAN+U single point, 2 runs (26 atoms, 25 k-points, spin-polarised, light settings): 29 to 30 s each on 4 vCPUs (Intel Xeon).", "r²SCAN+U search for the lowest filling of the orbitals, 2 runs (26 atoms, 9 k-points, spin-polarised, light settings): 56 to 57 s each on 4 vCPUs (Intel Xeon).", "r²SCAN+U relaxation, 3 runs (26 atoms, spin-polarised): from 19 s (64 k-points, 2 steps) to 54 s (64 k-points, 7 steps) on 16 vCPUs, summing to 1.8 min.", "r²SCAN+U single point with band energies, 3 runs (26 atoms, spin-polarised): from 14 s (48 k-points, bands at 12 k-points) to 68 s (128 k-points, bands at 33 k-points) on 16 vCPUs, summing to 2.3 min.", "r²SCAN+U+SOC single point with band energies (26 atoms, 48 k-points, bands at 12 k-points): 33 s on 16 vCPUs (AMD EPYC).", "Together these used 2.5 vCPU-hours."]}}